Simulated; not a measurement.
{"formula": "Ti3FeNi2", "space_group": "P4/mmm", "property": "magnetic ground state among collinear orders", "method": {"name": "r²SCAN", "program": "dft", "known_error": "On metals of V to Ni other than oxides and halides in our tests, it told rightly whether a magnet has a net moment or is an antiferromagnet in 82 of 96, made strong magnets' net moments 14% too large on average, and gave moments to 13 of 22 that have no magnetic order. Its competing phases and elements may have used any of our builds. Put on one zero, their energies agreed within 0.13 meV per atom in nine of ten, but about one magnetic run in fifty ended in another state."}, "notes": ["The moments are spins alone, and a site's is that within a sphere whose radius is about 0.4 of its atom's shortest bond.", "A label such as Ti1 counts that element's sites, in the structure's order.", "Moments that are too large can reverse the polarisation's sign, as they do in iron.", "r²SCAN puts the magnetic metals Cr, Fe and Co too low in energy beside many of their compounds, so one that has been made can seem unstable, most of all where that element is among its competing phases.", "In our tests r²SCAN made most magnetic metals' net moments too large, a few by over half. A weak moment can be several times too large, and even a large one may not be real."], "caution": "Some of these results are doubtful; see the notes after them.", "values": {"magnetic_order": "ferrimagnetic", "kind_of_order_is_decided_in_this_method": true, "net_moment_μB_per_formula_unit": 0.75, "magnetisation_T": 0.11, "site_moments_μB": {"Ti1": 0.57, "Ti2": 0.37, "Fe": -1.32, "Ni": 0.12}, "spin_polarisation_at_fermi_level_percent": -13, "list_of_orders": [{"order": "the ground state's order (spins opposed in none of the Ti1–Ti1 pairs at 2.93 Å and all of the Fe–Ti1 pairs at 5.08 Å)", "energy_meV_per_magnetic_atom": -9.7}, {"order": "spins opposed in none of the Ti1–Ti1 pairs at 2.93 Å and half of the Fe–Ti1 pairs at 5.08 Å", "energy_meV_per_magnetic_atom": -1.2}, {"order": "parallel spins (0.4 μB on Ti)", "energy_meV_per_magnetic_atom": 0}]}, "structure": {"cell": {"a": 2.944, "c": 9.217}, "sites": [["Ti", "1a", 0, 0, 0], ["Ti", "2g", 0, 0, 0.3396], ["Fe", "1d", 0.5, 0.5, 0.5], ["Ni", "2h", 0.5, 0.5, 0.1817]], "relaxed_in": "r²SCAN", "starting_structure": "a calculated one from the Alexandria database"}, "ground_state": {"method": "r²SCAN", "program": "dft", "energy_above_hull_meV_per_atom": 39}, "notes_on_the_results": {"notes": ["By their coarse meshes of k-points, the list's energies can be several meV off.", "The polarisation is averaged over about 0.1 eV, and is negative since it favours the minority spin.", "This is the lowest state found from 15 collinear starts. The list's distances and energies, per Fe, are from rougher runs with fewer k-points, on the structure relaxed from parallel spins. With the two compared states relaxed and with the full k-points, this state lies 12.9 meV per Fe below parallel spins. The list leaves out further states, from +14.4 up."]}}